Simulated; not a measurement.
{"series": "Permittivity and gap: anatase TiO₂ with 2 La for Ti in 16 formula units, made neutral, in the lowest arrangement found, stress-free", "what_changes": "what makes it neutral", "about": "These values are gathered from the members' own records, and the series may have further members that aren't given here. A pair of members is compared in the methods that have both. The methods disagree on it if two put it in opposite orders, each by more than any stated margin, and it's otherwise too close to tell if one is within that margin. Signs are counted likewise. A percentage is null where the mean size is within the margin. Agreement between methods doesn't show that they're right.", "quantities": [{"quantity": "1000 over the mean static permittivity", "methods_and_checks": ["DFT in VASP at 0 K, in small ordered cells, from structures that the learned potential PET-MAD proposed. Each functional has its own relaxations. A ferroelectric cell's permittivity is that of one frozen domain. So a dopant or strain that makes it more polar can lower it here, and yet raise it at room temperature, by bringing the Curie point nearer. No such permittivity has a check against measurements. Of the checks against measurements that bear on such cells, r²SCAN+rVV10 passed 1 and missed 3, as the members' records say. It missed the check of changes with doping and alloying. A doped cell is one arrangement in one shape of cell, either of which can decide the sign of a change."], "members": [{"member": "1 O vacancy", "note": "Its own record lists a doubt.", "r²SCAN+rVV10": 23.2, "PBEsol": 22.4, "LDA": 20.1}, {"member": "1 W for Ti", "note": "As the cell repeats, its added La and W atoms form endless rows of sites under 4 Å apart. By formal charges, its ions' shifts give a polarisation in µC/cm² of 18.8 in r²SCAN+rVV10, 4.7 in PBEsol and 18.1 in the LDA. The anatase cell ends in another form in PBEsol than in r²SCAN+rVV10 and the LDA, so their values are for different structures, in which some distances differ by about 2.7 Å or more, even at one volume. Its own record lists a doubt.", "r²SCAN+rVV10": 18.1, "PBEsol": 22.6, "LDA": 21.5}], "agreement": {"margin": 0.4, "all methods": {"on_each_member's_sign": {"agree": 2, "disagree": 0}, "on_each_pair's_order": {"agree": 0, "disagree": 1}}, "PBEsol against r²SCAN+rVV10": {"on_each_member's_sign": {"agree": 2, "disagree": 0}, "on_each_pair's_order": {"agree": 0, "disagree": 0, "too_close_to_tell": 1}, "mean_difference": 1.85, "mean_absolute_difference_as_percent_of_the_mean_size": 12.8, "mean_absolute_difference_in_changes_between_members_as_percent_of_their_mean_size": 103.9}, "LDA against r²SCAN+rVV10": {"on_each_member's_sign": {"agree": 2, "disagree": 0}, "on_each_pair's_order": {"agree": 0, "disagree": 1}, "mean_difference": 0.15, "mean_absolute_difference_as_percent_of_the_mean_size": 15.7, "mean_absolute_difference_in_changes_between_members_as_percent_of_their_mean_size": 127.5}}}, {"quantity": "the permittivity between fields of ±1 MV/cm along the most polarisable axis", "methods_and_checks": ["DFT in VASP at 0 K, in small ordered cells, from structures that the learned potential PET-MAD proposed. Each functional has its own relaxations. Of the checks against measurements that bear on such cells, r²SCAN+rVV10 passed none and missed 1, as the members' records say. A doped cell is one arrangement in one shape of cell, either of which can decide the sign of a change."], "members": [{"member": "1 O vacancy", "note": "The field switches it in r²SCAN+rVV10 and PBEsol. Its own record lists a doubt.", "r²SCAN+rVV10": 85.0, "PBEsol": 90.7, "LDA": 67.4}, {"member": "1 W for Ti", "note": "As the cell repeats, its added La and W atoms form endless rows of sites under 4 Å apart. The anatase cell ends in another form in PBEsol than in r²SCAN+rVV10 and the LDA, so their values are for different structures, in which some distances differ by about 2.7 Å or more, even at one volume. Its own record lists a doubt.", "r²SCAN+rVV10": 78.4, "PBEsol": 58.5, "LDA": 62.1}], "agreement": {"margin": 2.0, "all methods": {"on_each_member's_sign": {"agree": 2, "disagree": 0}, "on_each_pair's_order": {"agree": 1, "disagree": 0}}, "PBEsol against r²SCAN+rVV10": {"on_each_member's_sign": {"agree": 2, "disagree": 0}, "on_each_pair's_order": {"agree": 1, "disagree": 0}, "mean_difference": -7.1, "mean_absolute_difference_as_percent_of_the_mean_size": 15.7, "mean_absolute_difference_in_changes_between_members_as_percent_of_their_mean_size": 387.9}, "LDA against r²SCAN+rVV10": {"on_each_member's_sign": {"agree": 2, "disagree": 0}, "on_each_pair's_order": {"agree": 1, "disagree": 0}, "mean_difference": -16.9, "mean_absolute_difference_as_percent_of_the_mean_size": 20.7, "mean_absolute_difference_in_changes_between_members_as_percent_of_their_mean_size": 19.7}}}, {"quantity": "the gap, in eV", "methods_and_checks": ["DFT in VASP at 0 K, in small ordered cells, from structures that the learned potential PET-MAD proposed. Each functional has its own relaxations, but for the hybrids and any G₀W₀, which are on the r²SCAN+rVV10 structures. Of the checks against measurements that bear on such cells, HSE06 passed 1 and missed none, as the members' records say. A doped cell is one arrangement in one shape of cell, either of which can decide the sign of a change."], "members": [{"member": "1 O vacancy", "note": "Its own record lists a doubt.", "r²SCAN+rVV10": 2.53, "PBEsol": 2.15, "LDA": 2.09, "HSE06": 3.67, "dielectric-dependent hybrid": 3.62}, {"member": "1 W for Ti", "note": "As the cell repeats, its added La and W atoms form endless rows of sites under 4 Å apart. The anatase cell ends in another form in PBEsol than in r²SCAN+rVV10 and the LDA, so their values are for different structures, in which some distances differ by about 2.7 Å or more, even at one volume. Its own record lists a doubt.", "r²SCAN+rVV10": 2.52, "PBEsol": 2.07, "LDA": 2.11, "HSE06": 3.66, "dielectric-dependent hybrid": 3.62}], "agreement": {"margin": 0.02, "all methods": {"on_each_member's_sign": {"agree": 2, "disagree": 0}, "on_each_pair's_order": {"agree": 0, "disagree": 0, "too_close_to_tell": 1}}, "PBEsol against r²SCAN+rVV10": {"on_each_member's_sign": {"agree": 2, "disagree": 0}, "on_each_pair's_order": {"agree": 0, "disagree": 0, "too_close_to_tell": 1}, "mean_difference": -0.415, "mean_absolute_difference_as_percent_of_the_mean_size": 16.4, "mean_absolute_difference_in_changes_between_members_as_percent_of_their_mean_size": null}, "LDA against r²SCAN+rVV10": {"on_each_member's_sign": {"agree": 2, "disagree": 0}, "on_each_pair's_order": {"agree": 0, "disagree": 0, "too_close_to_tell": 1}, "mean_difference": -0.425, "mean_absolute_difference_as_percent_of_the_mean_size": 16.8, "mean_absolute_difference_in_changes_between_members_as_percent_of_their_mean_size": null}, "HSE06 against r²SCAN+rVV10": {"on_each_member's_sign": {"agree": 2, "disagree": 0}, "on_each_pair's_order": {"agree": 0, "disagree": 0, "too_close_to_tell": 1}, "mean_difference": 1.14, "mean_absolute_difference_as_percent_of_the_mean_size": 45.1, "mean_absolute_difference_in_changes_between_members_as_percent_of_their_mean_size": null}, "dielectric-dependent hybrid against r²SCAN+rVV10": {"on_each_member's_sign": {"agree": 2, "disagree": 0}, "on_each_pair's_order": {"agree": 0, "disagree": 0, "too_close_to_tell": 1}, "mean_difference": 1.1, "mean_absolute_difference_as_percent_of_the_mean_size": 43.4, "mean_absolute_difference_in_changes_between_members_as_percent_of_their_mean_size": null}}}]}